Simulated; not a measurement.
{"formula": "CsNdS4", "space_group": "P4/nbm", "property": "band gap", "method": {"name": "HSE06, without phonons or spin–orbit coupling", "program": "our DFT code", "known_error": "In our tests on six semiconductors with 4f electrons in the core, HSE06's gap was narrower than the measured one, mostly an edge of absorption, by 0.35 eV on average and by up to 0.6."}, "notes": ["HSE06's band edges were sought on its k-mesh, at points where the ground state's bands lie at or near their edges, and where its own levels pointed to a narrower gap. So a place that symmetry doesn't fix is usually taken from those bands, and is only rough.", "Real 4f levels can lie within the gap, and absorb light below it.", "Coordinates of k are in the reciprocal axes of the conventional cell.", "The remaining notes are on the crystal's structure and ground state.", "Nd is calculated as trivalent, with its 4f electrons held in the core, so their moment and levels are left out. Its PAW file is pslibrary's, regenerated with an added f projector that was set by agreement with VASP."], "structure": {"origin_choice": 2, "cell": {"a": 6.076, "c": 8.649}, "sites": [["Cs", "2a", 0.25, 0.25, 0], ["Nd", "2b", 0.25, 0.25, 0.5], ["S", "8m", 0.1276, 0.8724, 0.3059]], "relaxed_in": "r²SCAN+rVV10", "starting_structure": "a calculated one from the Alexandria database"}, "values": {"band_gap_eV": 2.05, "gap_type": "indirect", "valence_top_at": "Γ", "conduction_bottom_at": "near k = (0.28, 0.28, 0)", "least_direct_gap_eV": 2.3, "least_direct_gap_at": "Γ"}, "ground_state": {"method": "r²SCAN+rVV10", "program": "our DFT code", "energy_above_hull_meV_per_atom": 10, "band_gap_eV": 1.41, "magnetic_order_without_4f_moments": "none"}, "run_times": {"this_property": ["Our DFT code, HSE06 single point with band energies (12 atoms, 64 k-points, bands at 1 k-point): 2.5 min on 16 vCPUs (Intel Xeon)."]}}